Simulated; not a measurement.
{"series": "Guests put into the same voids of amorphous Ru₈₀P₂₀, in which only the guest changes", "guest": "W", "host": "amorphous Ru₈₀P₂₀", "what": "One extra W atom, put in turn into each cell's roomiest void and the roomiest that lies 4.5 Å or more from that, and the lowest way that was found out of the place in which it comes to rest. That can be the site of a host atom, which it has pushed away. These are single hops, often uphill or with neighbours moving too, and not a path across the film.", "method": "Plane-wave PAW DFT in our DFT code, in neutral cells at the host's own lattice, with a Gaussian smearing of 0.1 eV and no vibrational terms. r²SCAN relaxed the atoms to about 0.025 eV/Å, and ran climbing-image elastic bands to 0.06, at the one k-point (¼, ¼, ¼) and without the program's default test that a top has only one unstable direction. Its energies are single points with a search for lower electronic states, on a shifted 2×2×2 mesh, with a smooth cutoff centred on 510 eV, and are extrapolated to no smearing. PBEsol and RPBE have the same structures, scaled to the host's volume in that functional, with no relaxation or search of their own, so a very low barrier can come out negative. They start from r²SCAN's state, or for a foreign guest from V to Ni afresh, with a moment on it.", "search": "The learned potential PET-MAD-S 1.6 let the guest fall, up to six times, to any lower state that it found within 2 Å or behind a barrier under 0.3 eV. It then pulled it in up to 16 directions until it rested in a well 2 Å or more away, and relaxed up to six of those paths. r²SCAN ran up to four of the lowest. From r²SCAN's start, another learned potential then made bands to up to 32 points around the guest, and r²SCAN ran up to three of the lowest. Where r²SCAN met a lower start, both searches proposed again from there, for up to six rounds in all. r²SCAN's lowest band from the last start that moves the guest 1.8 Å or more is given, with any that ends in a well preferred.", "definitions": "The solution energy is the cell's with the guest, less the host's and that of an atom of the guest's element. Where the host relaxed to a lower state once the guest was taken out, that state is the reference (host_settled_by_eV). The barrier is the path's top over its start, and the top over the element is the sum of those two. Any settling of the glass along the path counts in its top and end. An element's reference is its crystal, relaxed in each functional: body-centred cubic W. A rate is (kT/h) exp(−barrier/kT), with that prefactor assumed, for a guest that is already at the start. It ignores the hop back, and so is no rate of diffusion. Neighbours lie within 0.45 Å of the sum of the two covalent radii. Charges and volumes are Bader's, and are null where the program warned of unstable basins at or beside the guest, and for Be, whose charges proved erratic. Moments are Hirshfeld's, and in a host that is otherwise no magnet a small one on the cell alone may be an artefact. atoms_near lists those within 3.6 Å of the guest, by their x, y and z from it in Å. band is at the one k-point, and gives each image's distance of the guest from its start in Å, and its energy in eV. Of the other bands, an unfinished one was usually stopped as too high, so its top is no saddle, and one to no well ends under 0.05 eV below its top. band's_warnings are the program's own codes. estimated_change_at_a_relaxed_volume_eV comes from the pressures and the bulk modulus, and isn't included in any value.", "lab_check": "This missed its check. In 16 scored cases in Pd–Cu–Si and Fe–Ni–B glasses, the main method's mean barrier was on average 58% from the measured activation energy of diffusion (as tabulated by Faupel et al., Rev. Mod. Phys., 2003), and too low in all, where our mark was 25%. So these single hops' barriers and rates shouldn't be taken for those of long-range diffusion. Changes between guests in one glass were off by a mean of 0.84 eV, or 95% of their measured size, and 29 of the 45 over 0.3 eV had the right sign. No solution energy was checked.", "known_errors": "Sites differ, so in nitrides and carbides a case's mean solution energy has a standard error of about 0.24 eV (34% of its typical size), and its mean barrier one of 0.23 eV (18%). In other hosts those are 0.16 eV (26%) and 0.18 eV (16%). A missed path leaves a barrier too high, and a missed site leaves a solution energy too high and usually its barrier too low. A settling of the glass that no run exposed counts as binding, and leaves a solution energy too low. The later rounds of the search lowered the first round's top by over 0.1 eV in 161 of 791 voids. In 5% of hops the motion across the top is chiefly the host's, so the barrier of the guest's own step may differ. In 15 cases, a search twice as hard from another seed moved 90 solution energies by a mean of 0.24 eV (31% of their mean size): 22 down and 14 up by over 0.1 eV, and at worst by 2.0. It moved 88 barriers by a mean of 0.29 eV (22% of their mean size): 22 down and 24 up by over 0.1 eV, and at worst by 2.5. It moved those 15 cases' mean barriers by a mean of 0.16 eV (12% of their mean size). Going from the one k-point to the mesh moved 1309 barriers of voids and vacancies by a mean of 0.05 eV (5% of their mean size), and a 3×3×3 mesh then moved 16 voids' barriers by a mean of 0.02 eV (1% of their mean size). VASP's r²SCAN, on the same structures, differed from 23 barriers by a mean of 0.005 eV (0.5% of their mean size). The test of a top's order left 13 voids' barriers unchanged, 12 of them in metallic glasses. Three more, in trial cells of nitrides, gave no comparison, as the repeat found a lower start. No larger cell was tried.", "the_host": {"cells": "3 periodic cells with no surface, chosen from four or five for a low energy and no strong Bragg peak, though so small a cell can be partly ordered or demixed. Learned potentials quenched them from the melt (NEP89, under 1 GPa, at about 2 and 40 K/ps). The learned PET-MAD-S 1.6 annealed each briefly and kept whichever of 500 or more local disturbances, swaps of unlike atoms among them, lowered it, and r²SCAN relaxed it to about zero stress. Such a glass can still settle further, and a deposited film can be more porous, less pure or crystalline.", "atoms_in_a_cell": {"P": 20, "Ru": 80}, "in_r²SCAN_without_spin": {"density_g_cm3": 10.66, "one_cell's_rough_bulk_modulus_GPa": 290, "states_at_the_Fermi_level_per_eV_and_atom": 0.82, "mean_Bader_charges_e": {"P": -0.18, "Ru": 0.04}}}, "over_the_voids": {"top_over_the_element_eV": {"count": 6, "mean": {"PBEsol": 2.02, "RPBE": 1.87}, "r²SCAN's_range": [0.71], "r²SCAN's_standard_error": 0.35, "methods'_agreement_beyond_0.05_eV": {"on_each_member's_sign": {"agree": 6, "disagree": 0}, "on_each_pair's_order": {"agree": 15, "disagree": 0}}}}, "voids": [{"cell": 1, "took_the_site_of_a_host_atom": "Ru", "top_over_the_element_eV": {"PBEsol": 3.38, "RPBE": 2.93}, "in_r²SCAN": {"start's_distance_from_the_void_Å": 2.3, "at_the_start": {"neighbours": {"P": {"count": 2, "shortest_Å": 2.47, "mean_Å": 2.61}, "Ru": {"count": 12, "shortest_Å": 2.58, "mean_Å": 2.84}}, "charge_e": 0.98, "volume_Å³": 13.7, "moment_μB": 0.0, "atoms_near": "P 0.15 2.41 -0.49; Ru 2.39 -0.53 0.80; Ru -2.35 0.89 0.75; Ru -1.53 1.35 -1.72; Ru -1.36 -1.51 1.82; Ru -2.37 -1.17 -0.72; P 0.89 -1.93 1.75; Ru 1.95 -1.36 -1.57; Ru 2.27 1.45 -0.98; Ru -0.48 -1.65 -2.32; Ru -0.08 -2.98 -0.18; Ru 0.64 0.07 2.92; Ru -0.49 2.34 1.83; Ru 0.57 0.50 -3.10"}, "host_atoms_displaced_over_1_Å_at_the_start": {"Ru": 2}, "rise_in_the_cell's_pressure_on_insertion_GPa": 3.69, "estimated_change_at_a_relaxed_volume_eV": {"solution_energy": -0.21, "barrier": -0.3}, "at_the_top": {"neighbours": {"P": {"count": 3, "shortest_Å": 2.54, "mean_Å": 2.68}, "Ru": {"count": 9, "shortest_Å": 2.53, "mean_Å": 2.77}}, "charge_e": 1.05, "volume_Å³": 13.7, "moment_μB": 0.0}, "moving_most_across_the_top": "P, 6.2 Å from the guest", "at_the_end": {"neighbours": {"P": {"count": 3, "shortest_Å": 2.46, "mean_Å": 2.52}, "Ru": {"count": 10, "shortest_Å": 2.53, "mean_Å": 2.83}}, "charge_e": 0.99, "volume_Å³": 13.3, "moment_μB": 0.0}, "jump_Å": 2.74, "neighbours_left_behind": 7, "other_atoms_that_moved_over_1_Å": ["Ru 2.2", "Ru 1.5", "P 1.4"], "band": [[0.0, 0.0], [0.2, 0.71], [1.0, 2.0], [1.4, 2.58], [1.8, 2.95], [1.9, 2.97], [2.0, 2.76], [2.2, 2.59], [2.7, 2.39], [2.7, 2.37], [2.7, 2.34]], "other_bands'_tops_eV": ["3.30 (unfinished)", "3.39 (unfinished)", "3.70 (unfinished)", "3.73 (unfinished)", "4.84 (unfinished)"], "moved_with_spin": false, "rise_in_the_cell's_pressure_from_start_to_top_GPa": 2.12}}, {"cell": 1, "top_over_the_element_eV": {"r²SCAN": 1.77, "PBEsol": 1.71, "RPBE": 1.61}, "in_r²SCAN": {"start's_distance_from_the_void_Å": 0.7, "at_the_start": {"neighbours": {"P": {"count": 2, "shortest_Å": 2.47, "mean_Å": 2.53}, "Ru": {"count": 9, "shortest_Å": 2.46, "mean_Å": 2.64}}, "charge_e": 0.96, "volume_Å³": 12.5, "moment_μB": 0.0}, "host_atoms_displaced_over_1_Å_at_the_start": {"P": 1, "Ru": 1}, "rise_in_the_cell's_pressure_on_insertion_GPa": 3.57, "estimated_change_at_a_relaxed_volume_eV": {"solution_energy": -0.19, "barrier": -0.08}, "at_the_top": {"neighbours": {"P": {"count": 1, "shortest_Å": 2.58, "mean_Å": 2.58}, "Ru": {"count": 11, "shortest_Å": 2.35, "mean_Å": 2.82}}, "charge_e": 0.99, "volume_Å³": 13.3, "moment_μB": 0.0}, "moving_most_across_the_top": "the guest", "at_the_end": {"neighbours": {"P": {"count": 1, "shortest_Å": 2.56, "mean_Å": 2.56}, "Ru": {"count": 10, "shortest_Å": 2.39, "mean_Å": 2.7}}, "charge_e": 0.99, "volume_Å³": 12.8, "moment_μB": 0.0}, "jump_Å": 1.95, "neighbours_left_behind": 5, "other_atoms_that_moved_over_1_Å": ["Ru 1.2", "Ru 1.2"], "band": [[0.0, 0.0], [0.1, 0.4], [0.0, 0.83], [0.1, 0.95], [0.5, 1.25], [0.7, 1.26], [0.9, 1.24], [1.6, 1.53], [1.9, 1.21], [1.9, 0.93], [1.9, 0.78]], "other_bands'_tops_eV": ["1.80", "1.99 (unfinished)", "2.31 (unfinished)", "2.78 (unfinished)", "2.94 (unfinished)"], "moved_with_spin": false, "rise_in_the_cell's_pressure_from_start_to_top_GPa": 0.67}}, {"cell": 2, "in_r²SCAN": {"start's_distance_from_the_void_Å": 0.9, "at_the_start": {"neighbours": {"P": {"count": 4, "shortest_Å": 2.47, "mean_Å": 2.72}, "Ru": {"count": 9, "shortest_Å": 2.5, "mean_Å": 2.69}}, "charge_e": 1.0, "volume_Å³": 12.5, "moment_μB": 0.0, "atoms_near": "P 0.95 1.14 -1.98; Ru -1.67 0.74 -1.71; Ru -1.37 -0.10 2.11; Ru 2.17 -1.29 -0.23; P -1.89 1.69 0.66; Ru 1.41 -0.01 2.27; Ru 0.15 -2.19 1.53; Ru -1.96 -1.92 -0.33; Ru 0.45 -1.20 -2.46; P 0.27 -2.70 -0.73; Ru 2.48 1.41 0.01; Ru -0.07 2.87 -0.17; P 1.16 2.16 1.69"}, "host_atoms_displaced_over_1_Å_at_the_start": {}, "rise_in_the_cell's_pressure_on_insertion_GPa": 3.48, "estimated_change_at_a_relaxed_volume_eV": {"solution_energy": -0.17, "barrier": -0.05}, "at_the_top": {"neighbours": {"P": {"count": 3, "shortest_Å": 2.52, "mean_Å": 2.75}, "Ru": {"count": 10, "shortest_Å": 2.42, "mean_Å": 2.81}}, "charge_e": 1.03, "volume_Å³": 13.5, "moment_μB": 0.0}, "moving_most_across_the_top": "Ru, 4.4 Å from the guest", "at_the_end": {"neighbours": {"P": {"count": 2, "shortest_Å": 2.66, "mean_Å": 2.69}, "Ru": {"count": 10, "shortest_Å": 2.43, "mean_Å": 2.76}}, "charge_e": 1.01, "volume_Å³": 13.3, "moment_μB": 0.0}, "jump_Å": 2.61, "neighbours_left_behind": 7, "other_atoms_that_moved_over_1_Å": ["P 1.8", "P 1.7", "Ru 1.7", "Ru 1.2"], "band": [[0.0, 0.0], [0.1, -0.03], [0.1, 0.25], [0.2, 0.68], [0.8, 1.14], [1.2, 1.04], [1.5], [1.8, 1.26], [2.1, 1.37], [2.6, 0.81], [2.6, 0.58]], "band's_warnings": ["neb_end_point"], "other_bands'_tops_eV": ["1.78 (unfinished)", "1.86 (unfinished)", "2.06 (unfinished)", "2.19 (unfinished)", "2.67 (unfinished)"], "moved_with_spin": false, "rise_in_the_cell's_pressure_from_start_to_top_GPa": 0.43}}, {"cell": 2, "took_the_site_of_a_host_atom": "Ru", "in_r²SCAN": {"start's_distance_from_the_void_Å": 2.0, "at_the_start": {"neighbours": {"P": {"count": 2, "shortest_Å": 2.42, "mean_Å": 2.54}, "Ru": {"count": 10, "shortest_Å": 2.54, "mean_Å": 2.73}}, "charge_e": 0.99, "volume_Å³": 13.2, "moment_μB": 0.0}, "host_atoms_displaced_over_1_Å_at_the_start": {"Ru": 2}, "rise_in_the_cell's_pressure_on_insertion_GPa": 4.2, "estimated_change_at_a_relaxed_volume_eV": {"solution_energy": -0.25, "barrier": -0.07}, "at_the_top": {"neighbours": {"P": {"count": 2, "shortest_Å": 2.47, "mean_Å": 2.48}, "Ru": {"count": 11, "shortest_Å": 2.35, "mean_Å": 2.82}}, "charge_e": 0.99, "volume_Å³": 12.9, "moment_μB": 0.0, "atoms_near": "Ru 1.46 0.48 1.78; P -1.96 0.29 1.47; P -0.64 1.89 -1.50; Ru 0.00 -1.99 -1.51; Ru 1.29 0.51 -2.10; Ru -1.64 -1.93 0.57; Ru 0.99 -2.39 0.93; Ru -1.38 2.30 0.62; Ru 2.99 -0.44 -0.23; Ru -2.90 0.62 -0.79; Ru 1.21 2.84 -0.18; Ru -0.61 -1.00 2.88; Ru -1.29 -0.23 -2.96"}, "moving_most_across_the_top": "Ru, 2.4 Å from the guest", "at_the_end": {"neighbours": {"P": {"count": 3, "shortest_Å": 2.49, "mean_Å": 2.7}, "Ru": {"count": 11, "shortest_Å": 2.48, "mean_Å": 2.85}}, "charge_e": 1.04, "volume_Å³": 13.2, "moment_μB": 0.0}, "jump_Å": 2.24, "neighbours_left_behind": 6, "other_atoms_that_moved_over_1_Å": ["Ru 2.1", "Ru 1.9", "Ru 1.4", "Ru 1.2", "P 1.2"], "band": [[0.0, 0.0], [0.3, 0.38], [0.7, 0.46], [1.3, 0.4], [1.4, 0.36], [1.5, 0.51], [1.6, 0.64], [1.8, 0.62], [2.0, 0.81], [2.1, 0.61], [2.2, 0.23]], "other_bands'_tops_eV": ["1.00 (unfinished)", "1.26 (unfinished)", "2.09 (unfinished)", "2.79 (unfinished)", "3.30 (unfinished)"], "moved_with_spin": false, "rise_in_the_cell's_pressure_from_start_to_top_GPa": 0.53}}, {"cell": 3, "top_over_the_element_eV": {"r²SCAN": 1.69, "PBEsol": 1.45, "RPBE": 1.53}, "in_r²SCAN": {"start's_distance_from_the_void_Å": 0.6, "at_the_start": {"neighbours": {"P": {"count": 2, "shortest_Å": 2.52, "mean_Å": 2.71}, "Ru": {"count": 11, "shortest_Å": 2.58, "mean_Å": 2.73}}, "charge_e": 1.0, "volume_Å³": 12.8, "moment_μB": 0.0, "atoms_near": "P -0.62 2.45 0.00; Ru 0.70 -2.43 -0.53; Ru -1.09 0.36 -2.37; Ru -1.69 -0.81 1.86; Ru 1.74 1.83 0.84; Ru 0.78 1.92 -1.73; Ru 1.40 -0.58 -2.26; Ru -2.03 -1.67 -0.74; Ru 2.61 -0.75 0.31; Ru -2.74 0.77 0.06; Ru 0.78 -1.78 2.08; P 1.36 0.36 2.52; Ru -0.74 1.72 2.25; P -1.03 -2.84 0.98; P -0.93 -1.95 -2.78"}, "host_atoms_displaced_over_1_Å_at_the_start": {"P": 2, "Ru": 3}, "rise_in_the_cell's_pressure_on_insertion_GPa": 2.29, "estimated_change_at_a_relaxed_volume_eV": {"solution_energy": -0.08, "barrier": -0.06}, "at_the_top": {"neighbours": {"P": {"count": 2, "shortest_Å": 2.65, "mean_Å": 2.89}, "Ru": {"count": 11, "shortest_Å": 2.46, "mean_Å": 2.85}}, "charge_e": 1.0, "volume_Å³": 14.1, "moment_μB": 0.0}, "moving_most_across_the_top": "the guest", "at_the_end": {"neighbours": {"P": {"count": 1, "shortest_Å": 2.87, "mean_Å": 2.87}, "Ru": {"count": 11, "shortest_Å": 2.49, "mean_Å": 2.74}}, "charge_e": 0.91, "volume_Å³": 13.8, "moment_μB": 0.0}, "jump_Å": 2.58, "neighbours_left_behind": 7, "other_atoms_that_moved_over_1_Å": ["Ru 2.3", "P 1.9", "Ru 1.0"], "band": [[0.0, 0.0], [0.1, 0.04], [0.1, 0.16], [0.2, 0.94], [0.2, 1.11], [0.3, 1.48], [1.0, 1.84], [1.9, 1.35], [2.1, 1.6], [2.4, 1.59], [2.6, 1.55]], "band's_warnings": ["neb_end_point"], "other_bands'_tops_eV": ["1.93", "3.03 (unfinished)", "3.38 (unfinished)", "3.65 (unfinished)"], "moved_with_spin": false, "rise_in_the_cell's_pressure_from_start_to_top_GPa": 0.75}}, {"cell": 3, "took_the_site_of_a_host_atom": "Ru", "top_over_the_element_eV": {"r²SCAN": 0.71, "PBEsol": 0.51, "RPBE": 0.61}, "in_r²SCAN": {"start's_distance_from_the_void_Å": 1.6, "at_the_start": {"neighbours": {"P": {"count": 3, "shortest_Å": 2.48, "mean_Å": 2.89}, "Ru": {"count": 11, "shortest_Å": 2.48, "mean_Å": 2.84}}, "charge_e": 0.96, "volume_Å³": 13.5, "moment_μB": 0.0}, "host_atoms_displaced_over_1_Å_at_the_start": {"Ru": 1}, "rise_in_the_cell's_pressure_on_insertion_GPa": 2.97, "estimated_change_at_a_relaxed_volume_eV": {"solution_energy": -0.13, "barrier": 0.0}, "at_the_top": {"neighbours": {"P": {"count": 2, "shortest_Å": 2.54, "mean_Å": 2.81}, "Ru": {"count": 11, "shortest_Å": 2.45, "mean_Å": 2.85}}, "charge_e": 0.94, "volume_Å³": 13.7, "moment_μB": 0.0}, "moving_most_across_the_top": "the guest", "at_the_end": {"neighbours": {"P": {"count": 1, "shortest_Å": 2.48, "mean_Å": 2.48}, "Ru": {"count": 11, "shortest_Å": 2.46, "mean_Å": 2.73}}, "charge_e": 0.97, "volume_Å³": 12.7, "moment_μB": 0.0}, "jump_Å": 2.38, "neighbours_left_behind": 6, "other_atoms_that_moved_over_1_Å": ["Ru 1.9", "Ru 1.6", "P 1.6"], "band": [[0.0, 0.0], [0.3, 0.45], [0.9, 0.38], [1.0, 0.27], [0.9, -0.16], [0.8, -0.64], [1.0, -0.28], [1.2, 0.19], [2.0, 0.21], [2.2, 0.19], [2.4, -0.38]], "band's_warnings": ["neb_end_point"], "other_bands'_tops_eV": ["1.28", "1.28", "1.28 (unfinished)", "1.48 (unfinished)", "1.96 (unfinished)"], "moved_with_spin": false, "rise_in_the_cell's_pressure_from_start_to_top_GPa": -0.05}}], "run_times": ["a search for paths on the learned potential PET-MAD-S 1.6 (101 atoms): 4,527 s on 16 vCPUs (Intel Xeon).", "r²SCAN relaxations and elastic bands in our DFT code, for a guest in a void, 6 runs (101 atoms): 1,415 to 4,993 s each on 16 vCPUs (AMD EPYC 9755, Intel Xeon, Intel Xeon 6975P-C).", "searches for saddles and their ends with a learned potential, and not DFT, 6 runs (101 atoms): 87 to 173 s each on one shared H100.", "r²SCAN relaxations and elastic bands in our DFT code, for a guest in a void, 7 runs (101 atoms): 58 to 118 s each on one H100.", "a search for paths on the learned potential PET-MAD-S 1.6 (101 atoms): 3,083 s on 4 vCPUs (AMD EPYC).", "searches for lower electronic states, and single points in r²SCAN, PBEsol and RPBE, in our DFT code, 7 runs (100 to 101 atoms): 36 to 125 s each on one H100.", "r²SCAN relaxation of an element's crystal in our DFT code (1 atoms): 9 s on 8 vCPUs (AMD EPYC).", "PBEsol relaxation of an element's crystal in our DFT code (1 atoms): 7 s on 8 vCPUs (AMD EPYC).", "RPBE relaxation of an element's crystal in our DFT code (1 atoms): 8 s on 8 vCPUs (AMD EPYC).", "searches for lower electronic states, and single points in r²SCAN, PBEsol and RPBE, in our DFT code, 2 runs (100 atoms): 35 to 36 s each on one H200."]}